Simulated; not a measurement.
{"formula": "Sr2InNbO6", "space_group": "P2_1/c", "property": "point defect", "of": {"defect": "Sn on In's site"}, "method": {"name": "HSE06 supercell at one k-point, with the atoms held where r²SCAN left them after a search in PBEsol, and corrected for its size", "program": "VASP 6.6.1, with our DFT code for the band gap and the permittivities, and pydefect 0.10.1 for the correction", "known_error": "Twenty donors' levels were 0.13 eV from measured ones on average, but the eight deeper than 0.1 eV were 0.3 off and the worst 1.2."}, "notes": ["Charges from +1 to −1 were calculated, in a supercell of 80 atoms whose images lie 11.5 Å apart. There, at one mean-value k-point, away from Γ, VASP relaxed eleven defect structures with PBEsol, and then, with r²SCAN, the best at each charge that the defect held. A relaxation stops, often at its first step in the second functional, once it is predicted to gain under 4 meV more in the first or 8 meV in the second, and that gain is counted. One that runs out of steps may have up to 50 meV left. The size correction (after Kumagai and Oba) uses a static permittivity of 23 to 26 by axis.", "Only the nearest neighbours are listed, so longer bonds may be left out.", "In such a compound of Nb, HSE06's gap may be too wide as well as too narrow, and the levels' depths err with it.", "The remaining notes are on the crystal's structure and ground state.", "In a wide-gap oxide of Ti, V, Nb, Ta, Mo or W, the gap in r²SCAN is typically 0 to 15% below the measured edge of absorption, by our tests."], "caution": "The crystal's structure or ground state is in some doubt; see the notes after the results.", "values": {"host_band_gap_eV": 5.28, "stable_charges": [1, -1], "further_charges_may_be_stable": true, "transition_levels": [{"charges": "+1/-1", "above_valence_band_eV": 4.56, "below_conduction_band_eV": 0.71}]}, "structure": {"cell": {"a": 5.734, "b": 5.769, "c": 9.947, "beta": 125.29}, "sites": [["Sr", "4e", 0.2435, 0.0303, 0.7496], ["In", "2a", 0, 0, 0], ["Nb", "2d", 0.5, 0, 0.5], ["O", "4e", 0.1909, 0.206, 0.4646], ["O", "4e", 0.2579, 0.7257, 0.4623], ["O", "4e", 0.33, 0.0162, 0.2605]], "relaxed_in": "r²SCAN", "starting_structure": "a measured one from the Crystallography Open Database"}, "ground_state": {"method": "r²SCAN", "program": "our DFT code", "energy_above_hull_meV_per_atom": 0, "magnetic_order": "none"}, "notes_on_the_results": {"notes": ["VASP then ran HSE06 on four of the defect's structures and on the perfect cell, with the atoms held. Those are the states that were stable in r²SCAN or might become so, and the hybrid hasn't tested any other charge. The valence-band top is the perfect cell's highest level, moved by r²SCAN's step from its k-point to the true top, and the gap of 5.3 eV is HSE06's by our DFT code.", "As the Fermi level rises through the gap, the defect's charge goes from +1 to −1. (+1/−1) lies 4.56 eV above the valence-band top and 0.71 eV below the conduction-band bottom. It takes more than one electron at once, but there the charge 0 lies 0.03 eV higher, so near that a negative U isn't shown.", "Counting from the valence-band top, the study from r²SCAN's energies, in the same gap, has (+1/0) at 4.47 eV; (0/−1) unsettled at 4.73 eV. That study's energy at a charge of 0 isn't plain r²SCAN's, whose self-interaction tends to spread a carrier. The trapped electron's energy is taken from its orbital, as calculated in the same structure without that carrier.", "At a charge of +1, it has 6 O at 2.08 Å, where In had 6 O at 2.16 Å. At a charge of −1, it has 6 O at 2.26 to 2.30 Å, where In had 6 O at 2.16 Å.", "With self-interaction taken out, the study in r²SCAN traps an electron 0.81 eV from the conduction-band bottom, at a charge of 0. Methods can differ by half an eV or more on such a carrier, even on one structure.", "The remaining notes are on the crystal's structure and ground state.", "Learned potentials relaxed some other structures of this formula and put them higher, and DFT didn't calculate them, so one may still be lower."]}, "run_times": {"this_property": ["Our DFT code, r²SCAN single point (20 atoms, 36 k-points): 15 s on 4 vCPUs (AMD EPYC).", "Our DFT code, HSE06 single point with band energies (20 atoms, 24 k-points, bands at 5 k-points): 77 s on 16 vCPUs (AMD EPYC).", "Our DFT code, r²SCAN single point with band energies (20 atoms, 64 k-points, bands at 4 k-points): 15 s on 4 vCPUs (AMD EPYC).", "Our DFT code, r²SCAN DFPT Γ-point phonons, permittivity and Born charges with their ground state (20 atoms, 36 k-points, further k-points of its own for the field's response): 1.8 min on 16 vCPUs (Intel Xeon).", "pydefect, finite-size charge corrections, 18 runs: 2 to 5 s each on 4 vCPUs, summing to 51 s.", "Its runs, timed or not, include those on the perfect crystal, and the semilocal search for the defect's structures."]}}